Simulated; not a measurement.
{"formula": "ZrRh6Ga5", "space_group": "Cmmm", "property": "plasma frequency and Fermi velocity", "method": {"name": "r²SCAN", "program": "The DFT code and BoltzTraP2 26.3.1", "known_error": "In our tests on 28 metals, its plasma frequencies missed the measured ones by 13% in the median and were mostly too high, most of all in the magnets Fe and FeSn, at 1.7 and 2.6 times the measured."}, "notes": ["BoltzTraP2 interpolated the bands from 551 irreducible k-points. The sums over the Fermi surface are at 300 K, without spin–orbit coupling. The plasma frequency is Drude's, unscreened. All electrons are taken to have one mean free path λ, which isn't calculated. Correlations that make electrons heavier are left out."], "structure": {"cell": {"a": 4.194, "b": 12.58, "c": 6.462}, "sites": [["Zr", "2a", 0, 0, 0], ["Rh", "4l", 0, 0.5, 0.2658], ["Rh", "8n", 0, 0.1702, 0.2565], ["Ga", "2d", 0, 0, 0.5], ["Ga", "4i", 0, 0.3323, 0], ["Ga", "4j", 0, 0.3348, 0.5]], "relaxed_in": "r²SCAN", "starting_structure": "a calculated one from the Alexandria database"}, "values": {"plasma_frequency_eV": 3.73, "rms_fermi_velocity_1e5_m_per_s": 5.3, "resistivity_times_mean_free_path_1e-16_ohm_m2": 19.4, "lowest_plasma_frequency_eV": 2.78, "highest_plasma_frequency_eV": 4.89, "resistivity_times_mean_free_path_along_best_axis_1e-16_ohm_m2": 10.9, "resistivity_times_mean_free_path_along_worst_axis_1e-16_ohm_m2": 36.1}, "ground_state": {"method": "r²SCAN", "program": "dft", "energy_above_hull_meV_per_atom": 7, "magnetic_order": "none"}, "notes_on_the_results": {"notes": ["The plasma frequency is 4.89 eV along c, 3.16 along a and 2.78 along b, with a root mean square of 3.73. On their own k-mesh, these sums have 0.27 states per eV and atom at the Fermi level.", "The resistivity times λ is 10.9 × 10⁻¹⁶ Ω m² along c, 28.3 along a and 36.1 along b, with a harmonic mean of 19.4."]}, "run_times": {"this_property": ["r²SCAN single point with band energies, 5 runs (12 atoms, 240 k-points): from 9 s (bands at 88 k-points) to 22 s (bands at 320 k-points) on 16 vCPUs (AMD EPYC), summing to 80 s.", "BoltzTraP2, band interpolation and Boltzmann transport, 3 runs (12 atoms, 5 bands): from 5 s (88 irreducible k-points) to 6 s (551 irreducible k-points) on 4 vCPUs (Intel Xeon), summing to 16 s.", "Together these used 22 vCPU-minutes."]}}